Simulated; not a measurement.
{"formula": "CsK2Sc(PO4)2", "space_group": "P-3m1", "property": "Seebeck coefficient against doping and temperature", "of": {"carriers": "holes"}, "method": {"name": "Boltzmann equation at a constant relaxation time, on r²SCAN's bands with spin–orbit coupling", "program": "The DFT code and BoltzTraP2 26.3.1", "known_error": "In our only tests with gaps over 1 eV in r²SCAN, on three oxides and TiCoSb, whose gaps reach 2.2 eV, it fell short of all 14 measured coefficients, typically by a third."}, "notes": ["BoltzTraP2 interpolated the bands from 51 k-points that symmetry leaves distinct, and misses further points near the edges by about 3 meV.", "Each mass is that of one parabolic band with as many holes and the same conductivity or Seebeck coefficient.", "The values without an axis are for grains of all orientations side by side.", "While one sign of carrier conducts, the coefficient depends on how the relaxation time changes with energy, and not on its length. The second set of values has scattering in proportion to the density of states, which in doped crystals missed measurements by more, nearly always falling short, and sometimes had the wrong sign.", "Doping only moves the Fermi level in the static crystal's bands, which is crude at 10²¹ per cm³. Phonon drag and polarons are left out, and whether the crystal can be so doped or so heated isn't calculated.", "The remaining notes are on the crystal's structure and ground state.", "The gap in r²SCAN is typically 20 to 30% too narrow, by our tests."], "caution": "Some of these results are doubtful; see the notes after them.", "structure": {"cell": {"a": 5.507, "c": 7.863}, "sites": [["Cs", "1a", 0, 0, 0], ["K", "2d", "1/3", "2/3", 0.2563], ["Sc", "1b", 0, 0, 0.5], ["P", "2d", "1/3", "2/3", 0.7201], ["O", "2d", "1/3", "2/3", 0.9125], ["O", "6i", 0.1807, 0.8193, 0.6519]], "relaxed_in": "r²SCAN", "starting_structure": "a measured one from the Crystallography Open Database"}, "values": {"net_doping_per_cm3": [1e+18, 1e+19, 1e+20, 1e+21], "seebeck_coefficient_microvolt_per_K": {"300 K": [776, 578, 381, 190], "600 K": [830, 632, 433, 234], "900 K": [854, 656, 457, 258]}, "seebeck_coefficient_with_scattering_by_density_of_states_microvolt_per_K": {"300 K": [699, 501, 307, 142], "600 K": [799, 600, 403, 211], "900 K": [842, 644, 446, 249]}, "seebeck_coefficient_by_axis_microvolt_per_K": {"a": {"300 K": [778, 580, 382, 189], "600 K": [831, 632, 434, 235], "900 K": [856, 658, 460, 260]}, "c": {"300 K": [775, 576, 380, 191], "600 K": [829, 631, 432, 233], "900 K": [852, 654, 455, 255]}}, "conductivity_over_relaxation_time_1e18_per_ohm_m_s": {"300 K": [0.0069, 0.069, 0.68, 6.7], "600 K": [0.0055, 0.055, 0.54, 5.2], "900 K": [0.0043, 0.043, 0.43, 4.1]}, "conductivity_over_relaxation_time_by_axis_1e18_per_ohm_m_s": {"a": {"300 K": [0.0052, 0.052, 0.53, 5.2], "600 K": [0.0042, 0.042, 0.42, 4.0], "900 K": [0.0033, 0.033, 0.33, 3.2]}, "c": {"300 K": [0.01, 0.1, 1.0, 9.7], "600 K": [0.008, 0.08, 0.79, 7.6], "900 K": [0.0063, 0.063, 0.62, 6.0]}}, "fermi_level_below_the_valence_band_top_eV": {"300 K": [-0.16, -0.1, -0.04, 0.03], "600 K": [-0.39, -0.27, -0.15, -0.02], "900 K": [-0.63, -0.45, -0.27, -0.09]}, "conductivity_mass_in_electron_masses": {"300 K": [4.1, 4.1, 4.1, 4.2], "600 K": [5.2, 5.2, 5.2, 5.4], "900 K": [6.5, 6.5, 6.6, 6.8]}, "seebeck_mass_in_electron_masses": {"300 K": [8.9, 8.9, 9.0, 8.8], "600 K": [6.8, 6.8, 6.7, 6.4], "900 K": [5.4, 5.5, 5.4, 5.2]}, "highest_power_factor_over_relaxation_time_1e10_W_per_m_K2_s": {"300 K": 24, "600 K": 29, "900 K": 28}, "doping_at_that_power_factor_per_cm3": {"300 K": 1e+21, "600 K": 1e+21, "900 K": 1e+21}, "seebeck_coefficient_at_that_power_factor_microvolt_per_K": {"300 K": 190, "600 K": 234, "900 K": 258}, "gap_of_these_bands_eV": 4.76}, "ground_state": {"method": "r²SCAN", "program": "dft", "energy_above_hull_meV_per_atom": 0, "magnetic_order": "none"}, "notes_on_the_results": {"notes": ["The bands have a gap of 4.76 eV, against a gap of 4.76 eV without spin–orbit coupling.", "Within 0.3 eV of their top, the valence bands have maxima at A (one valley), at A (one valley, 0.02 eV lower), at M (3 valleys, 0.17 eV lower), at a point near k = (0, 0.24, 0.17) (6 valleys, 0.25 eV lower) and further off at other points. Here k is in the reciprocal axes of the conventional cell. Valleys with a barrier of under 15 meV between them count as one.", "The highest power factor is sought among the dopings of 10¹⁷ to 10²¹ per cm³ that give the coefficient the carriers' own sign, and leave the Fermi level within 0.5 eV of the gap. At 300, 600 and 900 K it is still rising at one of those limits."]}, "run_times": {"this_property": ["r²SCAN+SOC single point with band energies, 2 runs (14 atoms, 48 k-points): 12 s (bands at 31 k-points) and 16 s (bands at 56 k-points) on 16 vCPUs (AMD EPYC).", "BoltzTraP2, band interpolation and Boltzmann transport (14 atoms, 9 bands, 51 irreducible k-points): 4 s on 4 vCPUs (AMD EPYC).", "BoltzTraP2, band interpolation and search for valleys (14 atoms, 9 bands, 51 irreducible k-points): 3 s on 4 vCPUs (AMD EPYC).", "Together these used 7.9 vCPU-minutes."]}}